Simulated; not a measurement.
{"material": "amorphous In₆₆Zn₁₆Ga₁₁Sn₇ oxide", "nominal_atomic_percent": {"Ga": 4.48, "In": 26.88, "O": 59.27, "Sn": 2.85, "Zn": 6.52}, "how_its_cells_were_made": "The learned potential PET-MAD-S 1.6 cooled 6 melts of about 100 atoms (starting temperature 3000 to 3500 K) at 67 to 210 K/ps, with its pressure corrected to DFT's, to 45% of their starting temperature, and then to 300 K in a few ps. VASP, in r²SCAN+rVV10 without spin, then relaxed each glass's atoms and volume at 0 K. Springs kept the hot anions from pairing. So fast a quench leaves more disorder than a real glass has, and the composition may really crystallise or unmix.", "cell": "Number 1 of 6. One cell's values scatter about the glass's.", "atoms_in_the_cell": {"Ga": 5, "In": 27, "O": 60, "Sn": 3, "Zn": 6}, "structure": {"method": "A learned potential's quench, last relaxed in r²SCAN+rVV10 by our DFT code.", "cubic_cell_side_angstrom": 10.93, "positions_angstrom": {"Ga": [[6.17, 10.08, 9.71], [6.74, 8.93, 6.67], [4.3, 5.64, 2.11], [10.38, 7.2, 3.7], [8.19, 7.74, 9.56]], "In": [[6.76, 5.21, 10.78], [10.04, 1.36, 3.98], [3.08, 3.22, 7.95], [1.8, 7.7, 1.21], [1.15, 4.41, 2.55], [5.42, 5.9, 7.89], [0.36, 5.42, 9.01], [1.4, 9.51, 4.54], [2.01, 1.29, 2.45], [2.6, 6.14, 5.88], [8.58, 4.5, 3.49], [6.0, 2.38, 9.62], [10.06, 10.01, 1.56], [4.84, 10.23, 1.81], [7.3, 7.87, 1.91], [0.16, 2.45, 10.41], [4.55, 8.39, 4.55], [0.1, 4.24, 5.83], [0.78, 0.72, 7.43], [8.65, 6.1, 6.98], [2.62, 10.58, 10.35], [9.56, 9.47, 6.26], [7.97, 1.63, 1.27], [6.16, 5.8, 4.72], [6.05, 2.87, 5.81], [4.1, 0.49, 5.32], [3.33, 3.66, 0.03]], "O": [[5.14, 4.55, 9.59], [1.84, 4.79, 4.55], [9.8, 7.22, 8.6], [4.33, 7.53, 8.68], [8.65, 0.14, 2.86], [3.94, 4.9, 6.83], [1.94, 9.04, 8.89], [9.66, 5.64, 4.96], [1.57, 2.89, 1.09], [9.12, 2.81, 2.59], [2.56, 5.65, 1.42], [10.82, 8.23, 5.22], [1.37, 2.71, 6.69], [6.04, 1.05, 1.75], [6.18, 9.11, 0.37], [5.64, 7.31, 6.08], [9.17, 9.17, 10.46], [9.7, 4.45, 7.67], [4.13, 2.3, 6.39], [2.49, 10.66, 6.58], [5.95, 1.16, 4.59], [9.79, 0.93, 0.35], [1.94, 4.08, 9.45], [7.1, 8.98, 8.54], [10.82, 0.14, 5.57], [0.57, 10.82, 2.97], [8.19, 6.72, 0.3], [7.19, 0.64, 9.95], [4.6, 3.88, 1.68], [2.85, 8.14, 5.89], [3.49, 1.94, 3.74], [0.77, 2.64, 3.76], [9.33, 8.27, 2.52], [9.91, 1.7, 8.55], [4.32, 6.37, 3.81], [8.19, 7.87, 6.19], [0.98, 5.74, 7.08], [10.38, 5.61, 2.48], [10.33, 10.03, 8.16], [5.04, 9.75, 6.37], [0.82, 9.54, 0.34], [10.24, 4.34, 10.48], [1.22, 7.77, 3.15], [6.41, 3.81, 3.97], [7.73, 10.39, 5.94], [4.41, 10.27, 9.16], [6.91, 4.83, 6.48], [9.28, 2.78, 5.5], [5.49, 6.54, 0.98], [7.44, 6.21, 3.17], [7.35, 3.26, 0.01], [6.88, 2.32, 7.67], [3.42, 10.0, 3.78], [3.36, 0.59, 1.08], [3.98, 2.16, 9.59], [1.42, 1.08, 9.4], [6.09, 9.12, 3.23], [3.5, 8.78, 0.76], [0.54, 6.93, 10.6], [7.29, 6.23, 8.83]], "Sn": [[8.76, 2.74, 7.41], [3.52, 9.13, 7.64], [0.06, 8.67, 9.54]], "Zn": [[2.49, 2.93, 5.03], [5.29, 2.43, 2.89], [9.93, 5.91, 0.63], [9.07, 0.11, 9.54], [4.7, 7.78, 10.56], [7.19, 10.7, 4.08]]}}, "density": {"method": "The volume that VASP's r²SCAN+rVV10 gave after the learned potential's quench.", "known_error": "It was 4% from the measured density (root mean square) in 45 oxide glasses and dense films.", "g_per_cm3": 6.56}, "thermal_conductivity": {"method": "Calculated by the harmonic theory of Allen and Feldman, in r²SCAN+rVV10 without spin, by our plane-wave PAW DFT code. That relaxed the cell's atoms again at its volume, to 0.003 eV/Å, and found its force constants by perturbation theory, at 500 eV and Γ. They were interpolated to 4×4×4 wavevectors, with the long-ranged forces of the Born charges. A mode's diffusivity sums its couplings to the others by the heat flux, and we gave that sum's delta function a Gaussian's standard deviation of 0.97 meV, which is four spacings of the lower half of the modes. The modes have Bose–Einstein statistics, and the structure is frozen at every temperature. Anharmonicity, the long free paths of sound waves, any electrons' heat and a film's interfaces are left out.", "known_error": "It usually reads low, and it failed its check on films. For about 55 bulk oxide glasses at room temperature, it gave a median 0.8 of the measured value, and 0.65 to 1.1 for eight in ten. About a quarter of those were measured as diffusivities, which we multiplied by our own heat capacities. For 19 oxide and nitride films the median was 0.8 too, but that range was 0.5 to 1.6, and it predicted the changes between one laboratory's films no better than assuming none. In–Zn and In–Ga–Zn oxides read 0.45 to 0.75, and no oxide of Hf or Zr could be checked. Other temperatures are nearly unchecked, and the cold values can be much lower still, as Si₃N₄'s was at 100 K.", "at_300_k_w_per_m_k": 0.79, "along_x_y_and_z_at_300_k_w_per_m_k": [0.814, 0.807, 0.75], "by_temperature_w_per_m_k": {"100 K": 0.456, "150 K": 0.593, "200 K": 0.685, "250 K": 0.748, "300 K": 0.79, "400 K": 0.841, "500 K": 0.868, "600 K": 0.884}}, "dielectric_response": {"method": "Perturbation theory in r²SCAN+rVV10 by our DFT code, on a shifted 2×2×2 mesh, with the ions' part from the harmonic modes at Γ. One soft mode can dominate that part in a cell.", "known_error": "These weren't themselves checked against measurements. In 356 oxide cells both constants were a median 2% above those of a method in VASP, whose static constant erred by about 25% against measured oxides. That one was 1.6 to 1.8 times too high for five of nine films with much La or Zr, and only 0.4 to 0.6 of the four highest measured constants, those of Nb₂O₅, SrTa₂O₆, LaLuO₃ and a bismuth borate.", "electronic_dielectric_constant": 4.37, "static_dielectric_constant": 14.3, "mean_born_charges_e": {"Ga": 2.97, "In": 3.24, "O": -2.12, "Sn": 3.92, "Zn": 2.16}}, "notes_on_the_results": {"remarks": ["1 of the 6 melts showed Bragg peaks at first, and ended amorphous only when cooled again, faster."]}, "run_times": ["r²SCAN+rVV10 relaxation, perturbation theory with a field and Allen–Feldman sums in our DFT code (101 atoms): 690 s on 16 vCPUs (AMD EPYC)."]}